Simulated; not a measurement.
{"formula": "SrGe(PO4)2", "space_group": "C2/m", "property": "Bader charges", "method": {"name": "r²SCAN, with Bader's analysis of the density", "program": "our DFT code", "known_error": "In our tests on over 100 crystals, our DFT code's and VASP's mean charges of an element differed by 0.01 e in the median, and by about 0.3 e at most, in perchlorates, where our DFT code's match a calculation with all the electrons."}, "notes": ["Sites are numbered by element in the order of the structure's list, and are given only where an element's atoms differ by 0.05 e or more.", "A Bader charge is not an oxidation state: in a salt it's usually smaller, and in an alloy it also counts how the atoms share the space.", "Our own script averages the atoms' charges, and gives any maximum of the density on a bond between two like atoms of a non-metal or metalloid to those atoms.", "The remaining notes are on the crystal's structure and ground state.", "A measured crystal that otherwise matches it is reported with a distortion to a lower symmetry, which the calculated one lacks.", "The gap in r²SCAN is typically 20 to 30% too narrow, by our tests."], "structure": {"cell": {"a": 7.849, "b": 5.091, "c": 7.349, "beta": 94.32}, "sites": [["Sr", "2a", 0, 0, 0], ["Ge", "2c", 0, 0, 0.5], ["P", "4i", 0.3681, 0, 0.7068], ["O", "4i", 0.2319, 0, 0.5476], ["O", "4i", 0.3089, 0, 0.8971], ["O", "8j", 0.0181, 0.252, 0.3131]], "relaxed_in": "r²SCAN", "starting_structure": "a calculated one from the Materials Project"}, "values": {"mean_charges_e": {"Sr": 1.73, "Ge": 2.7, "P": 3.89, "O": -1.53}, "charges_of_unlike_sites_e": {"O1": -1.5, "O2": -1.58, "O3": -1.51}, "mean_basin_volumes_Å3": {"Sr": 17.5, "Ge": 5.7, "P": 2.8, "O": 14.6}}, "ground_state": {"method": "r²SCAN", "program": "our DFT code", "energy_above_hull_meV_per_atom": 0, "magnetic_order": "none"}, "run_times": {"this_property": ["Our DFT code, r²SCAN single point with Bader charges (12 atoms, 288 k-points): 13 s on 4 vCPUs (AMD EPYC)."]}}